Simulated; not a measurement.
{"formula": "CuHg2BSe4", "space_group": "I-4", "property": "dielectric response", "method": {"name": "r²SCAN perturbation theory, at 0 K", "program": "dft", "known_error": "In our tests against measurements, in r²SCAN, electronic permittivities were typically 5% off (81 crystals)."}, "notes": ["HSE06, or a U, can also open a gap in a crystal that is really a metal, and an insulator's response then doesn't apply to it.", "The remaining notes are on the crystal's structure and ground state.", "The ground state's two gaps alone don't show whether spin–orbit coupling has inverted the bands.", "r²SCAN puts Cu's and Ag's filled d levels too high, so such a compound's gap is typically 0.6 to 1.1 eV too narrow, and can close."], "structure": {"cell": {"a": 5.775, "c": 10.766}, "sites": [["Cu", "2a", 0, 0, 0], ["Hg", "2b", 0, 0, 0.5], ["Hg", "2c", 0, 0.5, 0.25], ["B", "2d", 0, 0.5, 0.75], ["Se", "8g", 0.1837, 0.2766, 0.8656]], "relaxed_in": "r²SCAN", "starting_structure": "a calculated one from the Alexandria database"}, "values": {"static_permittivity": null, "electronic_permittivity": null, "ionic_permittivity": null, "refractive_index": null, "principal_refractive_indices": null, "birefringence": null, "reflectance_below_the_gap": null, "electronic_polarisability_Å3_per_formula_unit": null, "static_permittivity_tensor": null, "electronic_permittivity_tensor": null, "born_charges_e": null, "infrared_active_frequencies_cm-1": null, "permittivity_that_each_adds": null, "other_optical_frequencies_cm-1": null, "highest_polar_longitudinal_frequency_cm-1": null}, "ground_state": {"method": "r²SCAN", "program": "dft", "energy_above_hull_meV_per_atom": 38, "magnetic_order": "none"}, "notes_on_the_results": {"notes": ["No permittivity is given. In r²SCAN the crystal has no gap, so it screens a steady field completely.", "The crystal has no gap in r²SCAN, and a separate run found one of 0.71 eV in HSE06. Band gap in HSE06, with spin–orbit coupling: 0.62 eV, against 0.71 eV without it."]}}